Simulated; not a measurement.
{"formula": "LiCaSi2", "space_group": "Pnma", "property": "plasma frequency and Fermi velocity", "method": {"name": "r²SCAN", "program": "The DFT code and BoltzTraP2 26.3.1", "known_error": "In our tests on 28 metals, its plasma frequencies missed the measured ones by 13% in the median and were mostly too high, most of all in the magnets Fe and FeSn, at 1.7 and 2.6 times the measured."}, "notes": ["BoltzTraP2 interpolated the bands from 132 irreducible k-points. The sums over the Fermi surface are at 300 K, without spin–orbit coupling. The plasma frequency is Drude's, unscreened. All electrons are taken to have one mean free path λ, which isn't calculated. Correlations that make electrons heavier are left out."], "values": {"plasma_frequency_eV": 2.88, "rms_fermi_velocity_1e5_m_per_s": 4.27, "resistivity_times_mean_free_path_1e-16_ohm_m2": 27.3, "lowest_plasma_frequency_eV": 2.07, "highest_plasma_frequency_eV": 3.98, "resistivity_times_mean_free_path_along_best_axis_1e-16_ohm_m2": 16.0, "resistivity_times_mean_free_path_along_worst_axis_1e-16_ohm_m2": 47.8}, "structure": {"cell": {"a": 7.953, "b": 3.802, "c": 10.638}, "sites": [["Li", "4c", 0.0011, 0.25, 0.1119], ["Ca", "4c", 0.3671, 0.25, 0.8641], ["Si", "4c", 0.2688, 0.25, 0.5685], ["Si", "4c", 0.3328, 0.25, 0.1734]], "relaxed_in": "r²SCAN", "starting_structure": "a measured one from the Crystallography Open Database"}, "ground_state": {"method": "r²SCAN", "program": "dft", "energy_above_hull_meV_per_atom": 0, "magnetic_order": "none"}, "notes_on_the_results": {"notes": ["The plasma frequency is 3.98 eV along b, 2.18 along a and 2.07 along c, with a root mean square of 2.88. On their own k-mesh, these sums have 0.35 states per eV and atom at the Fermi level.", "The resistivity times λ is 16.0 × 10⁻¹⁶ Ω m² along b, 37.8 along a and 47.8 along c, with a harmonic mean of 27.3."]}, "run_times": {"this_property": ["r²SCAN single point with band energies, 3 runs (16 atoms, 144 k-points): from 8 s (bands at 50 k-points) to 19 s (bands at 320 k-points) on 16 vCPUs (AMD EPYC), summing to 42 s.", "BoltzTraP2, band interpolation and Boltzmann transport, 2 runs (16 atoms, 5 bands): 3 s (50 irreducible k-points) and 3 s (132 irreducible k-points) on 4 vCPUs (AMD EPYC).", "Together these used 12 vCPU-minutes."]}}